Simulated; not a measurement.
{"formula": "Ba3Al", "space_group": "Cmcm", "property": "Bader charges", "method": {"name": "r²SCAN, with Bader's analysis of the density", "program": "our DFT code", "known_error": "In our tests on over 100 crystals, our DFT code's and VASP's mean charges of an element differed by 0.01 e in the median, and by about 0.3 e at most, in perchlorates, where our DFT code's match a calculation with all the electrons."}, "notes": ["Sites are numbered by element in the order of the structure's list, and are given only where an element's atoms differ by 0.05 e or more.", "A Bader charge is not an oxidation state: in a salt it's usually smaller, and in an alloy it also counts how the atoms share the space.", "Our own script averages the atoms' charges, and gives any maximum of the density on a bond between two like atoms of a non-metal or metalloid to those atoms."], "caution": "Some of these results are doubtful; see the notes after them.", "structure": {"cell": {"a": 4.601, "b": 15.868, "c": 11.216}, "sites": [["Ba", "4c", 0, 0.0704, 0.25], ["Ba", "8f", 0, 0.3535, 0.0686], ["Al", "4c", 0, 0.741, 0.25]], "relaxed_in": "r²SCAN", "starting_structure": "a calculated one from the Alexandria database"}, "values": {"mean_charges_e": null}, "ground_state": {"method": "r²SCAN", "program": "our DFT code", "energy_above_hull_meV_per_atom": 61, "magnetic_order": "antiferromagnetic"}, "notes_on_the_results": {"notes": ["A run for this analysis departs from the ground state's: a moment differs by 0.19 μB. So one of the two isn't converged, or they are in different states. For that reason its figures, which follow, don't count as the crystal's values.", "Bader charges, in e, as each element's mean: Ba +0.71 and Al −1.96.", "The density has maxima away from the nuclei, whose 0.18 electrons per formula unit belong to no atom.", "Where an element's atoms differ, their charges by site are: Ba1 +0.55 and Ba2 +0.79.", "The atoms' regions have mean volumes, in Å³, of: Ba 46.6 and Al 59.3. They leave out 3% of the cell, where the density is under 0.001 electrons per bohr³ or belongs to no atom.", "The remaining notes are on the crystal's structure and ground state.", "DFT often gives a metal weak moments that the real one lacks, so this one's may not be real.", "In its magnetic order, a distortion shifts atoms by up to 0.03 Å, which is averaged out in the structure that is given."]}, "run_times": {"this_property": ["Our DFT code, r²SCAN single point with Bader charges (16 atoms, 120 k-points, spin-polarised): 8.6 min on 16 vCPUs (AMD EPYC)."]}}